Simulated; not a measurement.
{"formula": "C16H12N2O", "space_group": "P1", "property": "electric field gradients and quadrupole couplings", "method": {"name": "r²SCAN+rVV10", "program": "dft", "known_error": "In our tests on 74 crystals, 83 quadrupole couplings of various elements lay typically 10% from the measured ones, and within 25% four times in five, though small ones can be far off."}, "notes": ["The gradients are for atoms at rest. Vzz is the tensor's principal value of largest size. A coupling is the size of eQVzz/h, for the isotope's tabulated quadrupole moment Q (Stone, IAEA, INDC(NDS)-0833, 2021). A site's number counts its element's sites in the structure's order.", "Our tests had no ²H, and no ¹⁴N in a molecule. Where water or a CH₃, NH₃ or NH₄ group turns, a measured coupling is an average, and can be far smaller.", "The remaining notes are on the crystal's structure and ground state.", "In a crystal of molecules, the gap in r²SCAN+rVV10 was typically 35 to 45% narrower than by G₀W₀ in our tests."], "caution": "Some of these results are doubtful; see the notes after them.", "values": {"sites": {"C1": {"Vzz_1e21_V_per_m2": 0.89, "asymmetry": 0.5}, "C2": {"Vzz_1e21_V_per_m2": 3.26, "asymmetry": 0.22}, "C3": {"Vzz_1e21_V_per_m2": 2.82, "asymmetry": 0.16}, "C4": {"Vzz_1e21_V_per_m2": 2.61, "asymmetry": 0.18}, "C5": {"Vzz_1e21_V_per_m2": 2.91, "asymmetry": 0.19}, "C6": {"Vzz_1e21_V_per_m2": 0.82, "asymmetry": 0.79}, "C7": {"Vzz_1e21_V_per_m2": -3.43, "asymmetry": 0.05}, "C8": {"Vzz_1e21_V_per_m2": -1.51, "asymmetry": 0.09}, "C9": {"Vzz_1e21_V_per_m2": -3.46, "asymmetry": 0.07}, "C10": {"Vzz_1e21_V_per_m2": 3.32, "asymmetry": 0.28}, "C11": {"Vzz_1e21_V_per_m2": -1.87, "asymmetry": 0.33}, "C12": {"Vzz_1e21_V_per_m2": -3.56, "asymmetry": 0.04}, "C13": {"Vzz_1e21_V_per_m2": 2.67, "asymmetry": 0.35}, "C14": {"Vzz_1e21_V_per_m2": 2.73, "asymmetry": 0.26}, "C15": {"Vzz_1e21_V_per_m2": 2.08, "asymmetry": 0.35}, "C16": {"Vzz_1e21_V_per_m2": -3.72, "asymmetry": 0.04}, "C17": {"Vzz_1e21_V_per_m2": 2.56, "asymmetry": 0.16}, "C18": {"Vzz_1e21_V_per_m2": 2.32, "asymmetry": 0.25}, "C19": {"Vzz_1e21_V_per_m2": 3.7, "asymmetry": 0.85}, "C20": {"Vzz_1e21_V_per_m2": -1.86, "asymmetry": 0.29}, "C21": {"Vzz_1e21_V_per_m2": 2.78, "asymmetry": 0.21}, "C22": {"Vzz_1e21_V_per_m2": -3.7, "asymmetry": 0.04}, "C23": {"Vzz_1e21_V_per_m2": 2.73, "asymmetry": 0.26}, "C24": {"Vzz_1e21_V_per_m2": -1.51, "asymmetry": 0.18}, "C25": {"Vzz_1e21_V_per_m2": 0.89, "asymmetry": 0.61}, "C26": {"Vzz_1e21_V_per_m2": 0.84, "asymmetry": 0.39}, "C27": {"Vzz_1e21_V_per_m2": -3.44, "asymmetry": 0.04}, "C28": {"Vzz_1e21_V_per_m2": 3.73, "asymmetry": 0.86}, "C29": {"Vzz_1e21_V_per_m2": 2.36, "asymmetry": 0.3}, "C30": {"Vzz_1e21_V_per_m2": 2.73, "asymmetry": 0.32}, "C31": {"Vzz_1e21_V_per_m2": 2.67, "asymmetry": 0.3}, "C32": {"Vzz_1e21_V_per_m2": 2.62, "asymmetry": 0.29}, "H1": {"Vzz_1e21_V_per_m2": 2.75, "asymmetry": 0.03, "isotope": "2H", "quadrupole_coupling_size_MHz": 0.19, "highest_NQR_line_MHz": 0.144}, "H2": {"Vzz_1e21_V_per_m2": 2.88, "asymmetry": 0.07, "isotope": "2H", "quadrupole_coupling_size_MHz": 0.199, "highest_NQR_line_MHz": 0.153}, "H3": {"Vzz_1e21_V_per_m2": 2.84, "asymmetry": 0.06, "isotope": "2H", "quadrupole_coupling_size_MHz": 0.196, "highest_NQR_line_MHz": 0.15}, "H4": {"Vzz_1e21_V_per_m2": 2.82, "asymmetry": 0.03, "isotope": "2H", "quadrupole_coupling_size_MHz": 0.195, "highest_NQR_line_MHz": 0.147}, "H5": {"Vzz_1e21_V_per_m2": 2.88, "asymmetry": 0.06, "isotope": "2H", "quadrupole_coupling_size_MHz": 0.199, "highest_NQR_line_MHz": 0.152}, "H6": {"Vzz_1e21_V_per_m2": 2.87, "asymmetry": 0.07, "isotope": "2H", "quadrupole_coupling_size_MHz": 0.198, "highest_NQR_line_MHz": 0.152}, "H7": {"Vzz_1e21_V_per_m2": 2.79, "asymmetry": 0.07, "isotope": "2H", "quadrupole_coupling_size_MHz": 0.193, "highest_NQR_line_MHz": 0.148}, "H8": {"Vzz_1e21_V_per_m2": 2.79, "asymmetry": 0.03, "isotope": "2H", "quadrupole_coupling_size_MHz": 0.193, "highest_NQR_line_MHz": 0.146}, "H9": {"Vzz_1e21_V_per_m2": 2.93, "asymmetry": 0.05, "isotope": "2H", "quadrupole_coupling_size_MHz": 0.203, "highest_NQR_line_MHz": 0.155}, "H10": {"Vzz_1e21_V_per_m2": 2.83, "asymmetry": 0.05, "isotope": "2H", "quadrupole_coupling_size_MHz": 0.195, "highest_NQR_line_MHz": 0.149}, "H11": {"Vzz_1e21_V_per_m2": 2.8, "asymmetry": 0.04, "isotope": "2H", "quadrupole_coupling_size_MHz": 0.194, "highest_NQR_line_MHz": 0.147}, "H12": {"Vzz_1e21_V_per_m2": 2.87, "asymmetry": 0.05, "isotope": "2H", "quadrupole_coupling_size_MHz": 0.198, "highest_NQR_line_MHz": 0.151}, "H13": {"Vzz_1e21_V_per_m2": 2.84, "asymmetry": 0.08, "isotope": "2H", "quadrupole_coupling_size_MHz": 0.196, "highest_NQR_line_MHz": 0.151}, "H14": {"Vzz_1e21_V_per_m2": 2.84, "asymmetry": 0.08, "isotope": "2H", "quadrupole_coupling_size_MHz": 0.196, "highest_NQR_line_MHz": 0.151}, "H15": {"Vzz_1e21_V_per_m2": 2.82, "asymmetry": 0.06, "isotope": "2H", "quadrupole_coupling_size_MHz": 0.195, "highest_NQR_line_MHz": 0.149}, "H16": {"Vzz_1e21_V_per_m2": 2.81, "asymmetry": 0.08, "isotope": "2H", "quadrupole_coupling_size_MHz": 0.194, "highest_NQR_line_MHz": 0.15}, "H17": {"Vzz_1e21_V_per_m2": 2.78, "asymmetry": 0.03, "isotope": "2H", "quadrupole_coupling_size_MHz": 0.192, "highest_NQR_line_MHz": 0.146}, "H18": {"Vzz_1e21_V_per_m2": 2.77, "asymmetry": 0.03, "isotope": "2H", "quadrupole_coupling_size_MHz": 0.192, "highest_NQR_line_MHz": 0.145}, "H19": {"Vzz_1e21_V_per_m2": 2.91, "asymmetry": 0.06, "isotope": "2H", "quadrupole_coupling_size_MHz": 0.201, "highest_NQR_line_MHz": 0.154}, "H20": {"Vzz_1e21_V_per_m2": 2.84, "asymmetry": 0.04, "isotope": "2H", "quadrupole_coupling_size_MHz": 0.197, "highest_NQR_line_MHz": 0.15}, "H21": {"Vzz_1e21_V_per_m2": 2.77, "asymmetry": 0.05, "isotope": "2H", "quadrupole_coupling_size_MHz": 0.192, "highest_NQR_line_MHz": 0.146}, "H22": {"Vzz_1e21_V_per_m2": 2.83, "asymmetry": 0.04, "isotope": "2H", "quadrupole_coupling_size_MHz": 0.196, "highest_NQR_line_MHz": 0.149}, "H23": {"Vzz_1e21_V_per_m2": 2.74, "asymmetry": 0.03, "isotope": "2H", "quadrupole_coupling_size_MHz": 0.19, "highest_NQR_line_MHz": 0.144}, "H24": {"Vzz_1e21_V_per_m2": 2.81, "asymmetry": 0.03, "isotope": "2H", "quadrupole_coupling_size_MHz": 0.194, "highest_NQR_line_MHz": 0.147}, "O1": {"Vzz_1e21_V_per_m2": 17.2, "asymmetry": 0.68, "isotope": "17O", "quadrupole_coupling_size_MHz": 10.6, "highest_NQR_line_MHz": 2.97}, "O2": {"Vzz_1e21_V_per_m2": 17.2, "asymmetry": 0.67, "isotope": "17O", "quadrupole_coupling_size_MHz": 10.6, "highest_NQR_line_MHz": 2.97}, "N1": {"Vzz_1e21_V_per_m2": -8.14, "asymmetry": 0.21, "Vzz_axis": "towards a neighbouring C", "isotope": "14N", "quadrupole_coupling_size_MHz": 4.02, "highest_NQR_line_MHz": 3.23}, "N2": {"Vzz_1e21_V_per_m2": -8.24, "asymmetry": 0.13, "Vzz_axis": "towards a neighbouring C", "isotope": "14N", "quadrupole_coupling_size_MHz": 4.07, "highest_NQR_line_MHz": 3.19}, "N3": {"Vzz_1e21_V_per_m2": -8.27, "asymmetry": 0.09, "Vzz_axis": "towards a neighbouring C", "isotope": "14N", "quadrupole_coupling_size_MHz": 4.09, "highest_NQR_line_MHz": 3.15}, "N4": {"Vzz_1e21_V_per_m2": -8.39, "asymmetry": 0.18, "Vzz_axis": "towards a neighbouring C", "isotope": "14N", "quadrupole_coupling_size_MHz": 4.15, "highest_NQR_line_MHz": 3.3}}}, "structure": {"cell": {"a": 8.039, "b": 8.186, "c": 11.52, "alpha": 96.02, "beta": 110.62, "gamma": 111.05}, "sites": [["C", "1a", 0, 0, 0], ["C", "1a", 0.017, 0.3381, 0.7958], ["C", "1a", 0.107, 0.303, 0.314], ["C", "1a", 0.1092, 0.0336, 0.3801], ["C", "1a", 0.1799, 0.1725, 0.3264], ["C", "1a", 0.318, 0.7224, 0.644], ["C", "1a", 0.3879, 0.7931, 0.2742], ["C", "1a", 0.4426, 0.8319, 0.1725], ["C", "1a", 0.447, 0.5347, 0.1269], ["C", "1a", 0.4687, 0.9986, 0.1436], ["C", "1a", 0.4747, 0.7058, 0.1001], ["C", "1a", 0.5177, 0.2615, 0.764], ["C", "1a", 0.5232, 0.7368, 0.6955], ["C", "1a", 0.5237, 0.039, 0.0458], ["C", "1a", 0.5319, 0.746, 0.0016], ["C", "1a", 0.5555, 0.9132, -0.0252], ["C", "1a", 0.5828, 0.6351, 0.6278], ["C", "1a", 0.6337, 0.1917, 0.6041], ["C", "1a", 0.6634, 0.8541, 0.8151], ["C", "1a", 0.6714, 0.2592, 0.7308], ["C", "1a", 0.775, 0.6533, 0.679], ["C", "1a", 0.7901, 0.2039, 0.5732], ["C", "1a", 0.8568, 0.8754, 0.8698], ["C", "1a", 0.8648, 0.3347, 0.8286], ["C", "1a", 0.8803, 0.4355, 0.3426], ["C", "1a", 0.8943, 0.8802, 0.4872], ["C", "1a", 0.9035, 0.4133, 0.9562], ["C", "1a", 0.8967, 0.1575, 0.4104], ["C", "1a", 0.9104, 0.7719, 0.7982], ["C", "1a", 0.9624, 0.2976, 0.3558], ["C", "1a", 0.9659, 0.024, 0.4242], ["C", "1a", 0.9811, 0.2753, 0.6692], ["H", "1a", 0.0098, 0.9242, 0.0732], ["H", "1a", 0.0609, 0.7865, 0.8374], ["H", "1a", 0.1019, 0.2815, 0.6459], ["H", "1a", 0.1462, 0.0654, 1.0028], ["H", "1a", 0.1653, 0.3903, 0.8696], ["H", "1a", 0.1609, 0.4105, 0.2712], ["H", "1a", 0.1635, 0.9296, 0.3877], ["H", "1a", 0.2477, 0.6784, 0.7082], ["H", "1a", 0.292, 0.18, 0.293], ["H", "1a", 0.2302, 0.626, 0.5496], ["H", "1a", 0.3163, 0.8535, 0.6349], ["H", "1a", 0.4464, 0.0974, 0.1988], ["H", "1a", 0.4773, 0.5432, 0.5341], ["H", "1a", 0.4859, 0.1354, 0.529], ["H", "1a", 0.5436, 0.1681, 0.0233], ["H", "1a", 0.557, 0.6482, 0.9472], ["H", "1a", 0.7353, 0.3806, 0.2624], ["H", "1a", 0.7354, 0.8236, 0.4555], ["H", "1a", 0.8203, 0.5752, 0.6247], ["H", "1a", 0.9357, 0.771, 0.4677], ["H", "1a", 0.9755, 0.5535, 0.3243], ["H", "1a", 0.8619, 0.4781, 0.4286], ["H", "1a", 0.959, 0.9346, 0.5916], ["H", "1a", 0.9589, 0.1057, 0.0284], ["O", "1a", 0.6074, 0.9637, 0.8804], ["O", "1a", 0.7449, 0.1466, 0.4471], ["N", "1a", 0.3465, 0.7649, 0.359], ["N", "1a", 0.3992, 0.2694, 0.7962], ["N", "1a", 0.4224, 0.3947, 0.1476], ["N", "1a", 0.9345, 0.4815, 0.0595]], "relaxed_in": "r²SCAN+rVV10", "starting_structure": "a measured one from the Crystallography Open Database"}, "ground_state": {"method": "r²SCAN+rVV10", "program": "dft", "energy_above_hull_meV_per_atom": 247, "magnetic_order": "none"}, "notes_on_the_results": {"notes": ["By Löwdin's projections, N2's p orbital along the axis of Vzz holds 1.50 electrons, and the two across it 1.10 each on average; N3's p orbital along the axis of Vzz holds 1.49 electrons, and the two across it 1.10 each on average; N4's p orbital along the axis of Vzz holds 1.50 electrons, and the two across it 1.10 each on average. These counts move charge from anions to cations, so they compare only between sites with like neighbours, and to about 0.03 electron. In our tests such counts followed large changes of a gradient, but not always those of about 10%.", "Where the asymmetry is near 1, Vzz's sign and axis say little.", "The remaining notes are on the crystal's structure and ground state.", "The crystal's relaxation moved far from the starting structure.", "Its volume ends 7% smaller than in the measured structure from which it began. The calculation leaves out thermal and zero-point expansion."]}, "run_times": {"this_property": ["r²SCAN+rVV10 single point with electric field gradients (62 atoms, 60 k-points): 28 s on 16 vCPUs (AMD EPYC).", "r²SCAN+rVV10 single point (62 atoms, 60 k-points): 52 s on 16 vCPUs (AMD EPYC).", "Together these used 21 vCPU-minutes."]}}